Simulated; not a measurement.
{"formula": "Ag2MnF8", "space_group": "P-3m1", "property": "relaxed structure and formation energy", "method": {"name": "r²SCAN+U (U = 1.7 eV on Mn)", "program": "dft", "known_error": "On oxides and halides with a U in our tests, it missed measured formation enthalpies by 0.03 eV per atom and volumes by 1% on average. Its competing phases and elements may have used any of our builds. Put on one zero, their energies agreed within 0.13 meV per atom in nine of ten, but about one magnetic run in fifty ended in another state."}, "notes": ["A learned potential took the relaxation's first steps, and DFT finished it. No distortion of lower symmetry was looked for, except any that an order of spins or orbitals brings, so the crystal may be unstable against one.", "The hull is built from a list of measured and predicted phases of these elements, in the same method. Most of those were relaxed by a learned potential and then loosely by DFT, which in a few left the potential's cell as it was.", "The energies of the metals with a U, and of O₂, F₂ and Cl₂, each have a shift that is fitted to measured formation enthalpies.", "In our tests on fluorides of Cr and Co, the method favoured the metal's higher valence by about 0.2 eV per metal atom, which bears on the energy above the hull.", "A label such as F1 counts that element's sites, in the structure's order.", "The formation energy is relative to fcc Ag, Mn's fitted energy and F₂'s fitted energy.", "Its gap is called direct or indirect in the zone of the magnetic cell, which is twice as large as the crystal's primitive cell and folds its bands.", "r²SCAN+U can choose the wrong magnetic order, or give one to a crystal that really has none."], "caution": "Some of these results are doubtful; see the notes after them.", "structure": {"cell": {"a": 6.419, "c": 4.142}, "sites": [["Ag", "2d", "1/3", "2/3", 0.2127], ["Mn", "1a", 0, 0, 0], ["F", "2d", "1/3", "2/3", 0.715], ["F", "6i", 0.1354, 0.8646, 0.2422]], "relaxed_in": "r²SCAN+U (U = 1.7 eV on Mn)", "before_relaxation": {"source": "a calculated one from the Alexandria database", "space_group": "P-3m1", "cell": {"a": 6.554, "c": 4.211}, "sites": [["Ag", "2d", "1/3", "2/3", 0.208], ["Mn", "1a", 0, 0, 0], ["F", "2d", "1/3", "2/3", 0.7108], ["F", "6i", 0.136, 0.864, 0.2421]]}}, "values": {"formation_energy_eV_per_atom": -1.804, "energy_above_hull_meV_per_atom": 76, "band_gap_eV": 0.67, "gap_is_direct": true, "least_direct_gap_eV": 0.67, "density_g_per_cm3": 4.75, "volume_Å3_per_atom": 13.44, "magnetic_order": "antiferromagnetic", "kind_of_order_is_decided_in_this_method": true, "net_moment_μB_per_formula_unit": 0.0, "dimensions_of_bonding": 3, "is_polar": false, "nearest_neighbours_Å": {"Mn–F": 1.81, "Ag–F": 2.06}, "neighbours": {"Ag": "5 F (1 at 2.06, 1 at 2.08 and 3 at 2.20 Å) [AgF₅ trigonal bipyramid]", "Mn": "6 F at 1.81 Å [MnF₆ octahedron]", "F1": "2 Ag at 2.06 and 2.08 Å (180° apart)", "F2": "1 Mn at 1.81 Å and 1 Ag at 2.20 Å (Mn–F–Ag 143°)"}, "shortest_distances_of_other_pairs_Å": {"Ag–Mn": 3.81}, "lowest_mixture_of_other_formulas": [{"formula": "AgMnF6", "space_group": "P-1", "share_of_atoms": 0.727, "formation_energy_eV_per_atom": -2.082, "structure_is_from": "our own calculations"}, {"formula": "AgF2", "space_group": "Pbca", "share_of_atoms": 0.273, "formation_energy_eV_per_atom": -1.342, "structure_is_from": "the Materials Project"}], "energy_above_that_mixture_meV_per_atom": 76}, "notes_on_the_results": {"notes": ["Through its 5 F, Ag shares corners with 2 Ag (Ag–F–Ag 180°) and 3 Mn. Through its 6 F, Mn shares corners with 6 Ag.", "Another structure of this formula, one from Alexandria in space group C2/m, lies 37 meV per atom below the crystal. That structure has a formation energy of −1.841 eV per atom and 13.2 Å³ per atom, and is listed with 11 atoms in its primitive cell. On its own mesh of k-points, that structure's gap is 0.8 eV in r²SCAN+U (a full calculation may find another magnetic order, and a gap that differs by about 1 eV).", "Occupations of the d shells' natural orbitals, out of 1 for each spin, with U = 1.7 eV on Mn: Mn, majority 0.99 × 3, 0.40 × 2 and minority 0.29 × 2, 0.13 × 3.", "The crystal has moments on Ag, which has no U, and in our tests on such compounds the gap in r²SCAN+U was typically a third of HSE06's."]}, "run_times": {"relaxation_and_ground_state": ["The learned potential PET-OMat, first guess at the structure, which DFT may not use (11 atoms): 8 s on 4 vCPUs (Intel Xeon).", "r²SCAN+U single point, 17 runs (spin-polarised): from 9 s (11 atoms, 72 k-points) to 20 s (22 atoms, 72 k-points, light settings) on 4 vCPUs (AMD EPYC), summing to 4.5 min.", "r²SCAN+U single point, 9 runs (spin-polarised): from 5 s (22 atoms, 100 k-points, light settings) to 31 s (22 atoms, 90 k-points, light settings) on 16 vCPUs (AMD EPYC), summing to 2.0 min.", "r²SCAN+U search for the lowest filling of the orbitals (11 atoms, 36 k-points, spin-polarised, light settings): 11 s on 4 vCPUs (AMD EPYC).", "r²SCAN+U relaxation, 2 runs (spin-polarised): 13 s (22 atoms, 100 k-points, 4 steps) and 15 s (11 atoms, 252 k-points, 8 steps) on 16 vCPUs (AMD EPYC).", "r²SCAN+U single point (11 atoms, 175 k-points, light settings): 11 s on 4 vCPUs (AMD EPYC).", "r²SCAN+U single point with band energies, 2 runs (22 atoms, 144 k-points, spin-polarised): 13 s (bands at 18 k-points) and 22 s (bands at 84 k-points) on 16 vCPUs (AMD EPYC).", "Together these used 69 vCPU-minutes."]}}